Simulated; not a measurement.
{"formula": "V3Se4", "space_group": "C2/m", "property": "magnetic moments under pressure", "method": {"name": "r²SCAN, from cells of slightly less and more volume with the shape and atoms relaxed, at 0 K", "program": "dft", "known_error": "In our tests of r²SCAN on three strongly magnetic metals, the net moment's fall with pressure was within 12% of the measured one in two of them, but three times too small in YFe₂, and in 29 crystals whose d ln m/d ln V was 1 or more, another meta-GGA found no magnetic order in half, and typically differed by a factor of two in the rest."}, "notes": ["r²SCAN can give V, Cr or Mn moments that are too large, or that the real metal lacks, and may then make it far too soft. In one test, on ten metals in which a third or more of the atoms were of those elements and had at least 1 μB, three bulk moduli were 24 to 43% below the measured ones, and the rest within 18%.", "The remaining notes are on the crystal's structure and ground state.", "r²SCAN can give a metal moments that are too large, or that the real one lacks, and can choose the wrong order.", "r²SCAN's large moments on V made several metals' volumes over 5% too large in our tests."], "caution": "The crystal's structure or ground state is in some doubt; see the notes after the results.", "values": {"log_moment_slope_with_log_volume": 0.53, "hydrostatic_bulk_modulus_GPa": 71.0}, "structure": {"cell": {"a": 13.31, "b": 3.6, "c": 6.352, "beta": 116.9}, "sites": [["V", "2a", 0, 0, 0], ["V", "4i", 0.2569, 0, 0.2913], ["Se", "4i", 0.1147, 0, 0.448], ["Se", "4i", 0.3647, 0, 0.0259]], "relaxed_in": "r²SCAN", "starting_structure": "a measured one from the Crystallography Open Database"}, "ground_state": {"method": "r²SCAN", "program": "dft", "energy_above_hull_meV_per_atom": 0, "magnetic_order": "antiferromagnetic"}, "notes_on_the_results": {"notes": ["With 2% less and more volume (steps of 0.02 in ln V), and the shape and atoms relaxed, in the same magnetic order, the pressure changes by +1.48 and −1.36 GPa, which is a bulk modulus of 71.0 GPa. Each 1% of volume changes a by 0.33%, b by 0.39% and c by 0.34%, and the angles too.", "The integral of the spin density's size, which is 1.03 μB per atom, changes by −1.10% when squeezed and by +1.03% when stretched, so d ln m/d ln V is 0.53.", "The remaining notes are on the crystal's structure and ground state.", "Its volume ends 6% larger than in the measured structure from which it began, which is beyond the usual error.", "In its magnetic order, a distortion strains the crystal by up to 1.1% and shifts atoms by up to 0.04 Å, which is averaged out in the structure that is given.", "The ground state's bands, in r²SCAN, touch or overlap only slightly, and that functional can close a real gap."]}, "run_times": {"this_property": ["r²SCAN relaxation in a fixed cell, 9 runs (14 atoms, 336 k-points, spin-polarised): from 93 s (2 steps) to 8.6 min (4 steps) on 16 vCPUs, summing to 42 min."]}}